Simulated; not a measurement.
{"formula": "PtSeS", "space_group": "P2_1/m", "property": "large polarons", "method": {"name": "r²SCAN+rVV10, by Fröhlich's model and Feynman's solution of it, from the band masses, the Born charges and the vibrations at Γ, with the response to a field in r²SCAN", "program": "dft", "known_error": "In our tests on six simple semiconductors and halides, the electrons' coupling lay within 20% of the value that follows from measurements in five (listed by Devreese, arXiv:cond-mat/0004497) and was half of it in CuCl (whose measured phonon we took from memory), and holes, edges of d or f bands and compounds of Pb, Bi or Po weren't tested."}, "notes": ["Spin–orbit coupling is left out. Where an edge is made of the levels of Pt or Se, other than s levels, it can change that carrier's mass severalfold, and the other values change with the mass.", "Masses are in electron masses, at the polar phonons' energy from each band edge, and α is the Fröhlich coupling. The model leaves out short-range forces, which can trap a carrier whatever its α.", "Here k is in the reciprocal vectors of the cell that is given."], "caution": "Some of these results are doubtful; see the notes after them.", "structure": {"cell": {"a": 5.269, "b": 3.635, "c": 6.298, "beta": 90.3}, "sites": [["Pt", "2e", 0.0029, 0.25, 0.243], ["Se", "2e", 0.2472, 0.25, 0.5858], ["S", "2e", 0.7664, 0.25, 0.9174]], "relaxed_in": "r²SCAN+rVV10", "starting_structure": "a calculated one from the Alexandria database"}, "values": {"electron_frohlich_coupling": null, "electron_polaron_binding_meV": null, "electron_polaron_mass_m_e": null, "hole_frohlich_coupling": 0.089, "hole_polaron_binding_meV": 3.1, "hole_polaron_mass_m_e": 0.9, "mean_longitudinal_polar_phonon_meV": 35}, "ground_state": {"method": "r²SCAN+rVV10", "program": "dft", "energy_above_hull_meV_per_atom": 8, "magnetic_order": "none"}, "notes_on_the_results": {"notes": ["ε∞ is 17.53 and ε₀ is 18.9, and 1/ε∞ − 1/ε₀, as a mean over directions, is 0.00384. The longitudinal polar modes that screen most lie between 28 and 41 meV.", "Electrons, at a point near k = (0.3, 0.28, −0.28): the conductivity mass is 0.26, and α uses ⟨√m⟩² = 0.27. Summed over the polar modes, α is 0.04, and with a mean phonon of 35 meV the length √(ħ/2mω) is 20.3 Å. The polaron is bound by 1.4 meV, and its mass is 0.26. None of these numbers for the electrons counts as a value, since in r²SCAN+rVV10 another valley at a point near k = (0.3, 0, −0.44), or a flat stretch of the band, lies within 0.05 eV of their edge, and the model leaves that out.", "Holes, at Γ: the conductivity mass is 0.88, and α uses ⟨√m⟩² = 1.2. Summed over the polar modes, α is 0.09, and with a mean phonon of 35 meV the length √(ħ/2mω) is 9.4 Å. The polaron is bound by 3.1 meV, and its mass is 0.90. With the band's anisotropy, the coupling is taken to add to the polaron's mass as α = 0.12 would in a round band. By direction and band, the masses run from about 0.32 to 3.1 or more, so one mass stands for them only roughly.", "With so narrow a calculated gap, ε∞ and a light band's mass can be far off, and the polarons' values with them.", "The remaining notes are on the crystal's structure and ground state.", "In r²SCAN+rVV10, a gap as narrow as this crystal's is often half the real one, or less."]}, "run_times": {"this_property": ["r²SCAN+rVV10 finite-difference Γ-point phonons with their ground state (6 atoms, 300 k-points): 65 s on 16 vCPUs (Intel Xeon).", "r²SCAN DFPT permittivity and Born charges with their ground state (6 atoms, 300 k-points, 2,160-point k-mesh for the density and further k-points of its own for the field's response): 4.7 min on 16 vCPUs (Intel Xeon).", "r²SCAN+rVV10 single point with band energies (6 atoms, 180 k-points, bands at 393 k-points): 11 s on 16 vCPUs (Intel Xeon).", "r²SCAN+rVV10 single point with band energies, 8 runs (6 atoms, 180 k-points): from 8 s (bands at 1 k-point) to 16 s (bands at 15 k-points) on 4 vCPUs (Intel Xeon), summing to 1.7 min.", "Together these used 1.7 vCPU-hours."]}}